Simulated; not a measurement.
{"formula": "SrAl2Ge2", "space_group": "P-3m1", "property": "optical response and colour of a metal", "method": {"name": "r²SCAN", "program": "dft", "known_error": "In our tests on 21 metals, its reflectance near 633 nm missed the measured one by 4 percentage points in the median, but by 19 to 28 in copper, TiN and AuAl₂, and in an earlier test by 38 in VN."}, "notes": ["The spectrum is that of independent particles, without local fields or spin–orbit coupling. The free electrons' damping isn't calculated, but taken as 0.1 eV. The transitions between bands are smeared by 0.1 eV, and their lifetimes, which would smooth peaks and dips, are left out.", "A reflectance is a flat surface's at normal incidence, and the colour is that of its mirror reflection in daylight. They and ε are means over polarisations. The film is free-standing and has that mean ε, and the sunlight is AM1.5G. The sphere is far smaller than the wavelength, and a value for a range is a mean over photon energy."], "caution": "Some of these results are doubtful; see the notes after them.", "values": {"unscreened_plasma_energy_of_free_electrons_eV": null, "polarisation_of_plasmon_and_onset": "none, as they are those of the mean ε", "lowest_plasmon_eV": null, "interband_onset_eV": null, "reflectance_percent": {"450 nm": 50, "550 nm": 44, "633 nm": 43, "650 nm": 43}, "permittivity_at_633_nm": {"ε1": 19, "ε2": 9.6}, "interband_ε2": {"0.5 eV": 0.57, "0.75 eV": 0.28, "1 eV": 0.68, "1.25 eV": 0.85, "1.5 eV": 4.6, "2 eV": 9.8, "3 eV": 26, "5 eV": 14}, "colour_CIELAB": {"L*": 73, "a*": 1, "b*": -6, "C*": 6}, "sunlight_absorbed_by_an_opaque_piece_percent": 58, "daylight_through_a_10_nm_film_percent": 28, "width_of_hyperbolic_range_eV": 0.0, "absorption_of_a_small_sphere_in_water_um2_per_um3": {"400 to 700 nm": 5.4, "700 to 1350 nm": 0.85}, "mean_interband_ε2_from_800_to_2500_nm": 1.2}, "structure": {"cell": {"a": 4.226, "c": 7.47}, "sites": [["Sr", "1a", 0, 0, 0], ["Al", "2d", "1/3", "2/3", 0.3763], ["Ge", "2d", "1/3", "2/3", 0.7266]], "relaxed_in": "r²SCAN", "starting_structure": "a calculated one from the Materials Project"}, "ground_state": {"method": "r²SCAN", "program": "dft", "energy_above_hull_meV_per_atom": 0, "magnetic_order": "none"}, "notes_on_the_results": {"notes": ["In this method it is a semimetal, whose few free carriers depend on how the Fermi level is smeared. Their plasma energy comes out about 0.9 eV (1.0 across c and 0.5 along c), which is too rough to count as a value, and the plasmon gets none either.", "Up to 8 eV, the mean ε₂ of the transitions between bands has a local peak of 26 at 3.0 eV. It is already over 1 at 0.3 eV, the lowest energy that is looked at, so no onset is given. But it falls under 1 higher up. Counting only energies below 5 eV, it stays there longest from 0.39 eV, and that stretch ends at 1.28 eV.", "At 633 nm, depending on the polarisation, it reflects 42% across c and 46% along c, a contrast of 4 points.", "The absorption of a small sphere of it in water has no strong, clear peak between 0.5 and 5 eV, but rises to 35 μm² per μm³ by 5 eV. The sphere's plasmon needs ε₁ near −3.5 and a small ε₂.", "From 3.39 eV to 4.65 eV, ε₁ is negative for one polarisation and positive for another. But to count as hyperbolic it has to be larger in size than ε₂ in both, and no such range is 0.05 eV wide. Within that stretch it comes nearest at 4.36 eV, where ε is −5.3 + 16i across c and 5.6 + 19i along c.", "The remaining notes are on the crystal's structure and ground state.", "Learned potentials relaxed some other structures of this formula and put them higher, and DFT didn't calculate them, so one may still be lower.", "The ground state's bands, in r²SCAN, touch or overlap only slightly, and that functional can close a real gap."]}, "run_times": {"this_property": ["r²SCAN single point with independent-particle optics (5 atoms, 600 k-points, 38 empty bands): 11 min on 4 vCPUs (Intel Xeon)."]}}